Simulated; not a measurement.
{"formula": "TbInO3", "space_group": "P6_3cm", "property": "an insulator's quasiparticle gap, as photoemission measures it", "method": {"name": "G₀W₀, starting from the crystal as relaxed in r²SCAN", "program": "dft", "settings": {"start": "r²SCAN"}, "as_run": ["G₀W₀ from r²SCAN, by the DFT code, on the structure that r²SCAN relaxed in the DFT code, with the screening's full dependence on frequency and without spin–orbit coupling or phonons."], "by_quantity": ["band gap, least direct gap: G₀W₀ from r²SCAN"], "in_general": "One step of many-body perturbation theory corrects a starting functional's band edges for screened exchange and correlation. Excitons, phonons and spin–orbit coupling, which usually lower absorption edges, are left out. Started from r²SCAN it averaged 0.1 eV above 24 simple solids' measured gaps, and started from HSE06 0.3, scattering by 0.2. From r²SCAN, shallow filled d levels left gaps too narrow, by 1.4 eV in CuCl and 0.5 in ZnO, probably partly because our basis is incomplete. The DFT code calculates the quasiparticle levels. Our own scripts extrapolate them in plane waves and k-points, interpolate the corrections onto the crystal's denser bands, and for heavy atoms may estimate spin–orbit coupling from its effect in r²SCAN.", "caveats": ["Our PAW files hold the 4f electrons of Tb in the core, as those of a trivalent ion, so its 4f moments and levels are left out unless a method treats that shell by name."]}, "notes": ["G₀W₀ from r²SCAN, by the DFT code, on the structure that r²SCAN relaxed in the DFT code, with the screening's full dependence on frequency and without spin–orbit coupling or phonons.", "The 4f electrons of Tb are held in the core, so this is the gap between the other bands, and any 4f level inside it is missed. There is no harder PAW file with that core, so every run has the usual one for Tb. Spin–orbit coupling on In can narrow the gap by tenths of an eV or more where its p or d states form a band edge, above all a degenerate one, and any change that the coupling has been found to make in this crystal's gap by another method is a guide to how much."], "values": {"band_gap_by_G₀W₀_from_r²SCAN_in_eV": 3.95, "least_direct_gap_by_G₀W₀_from_r²SCAN_in_eV": 4.22, "excess_of_the_least_direct_gap_over_the_band_gap_by_G₀W₀_from_r²SCAN_in_eV": 0.28}, "structure": {"cell": {"a": 6.312, "c": 12.279}, "sites": [["Tb", "2a", 0, 0, 0], ["Tb", "4b", "1/3", "2/3", 0.0374], ["In", "6c", 0.3335, 0, 0.2712], ["O", "2a", 0, 0, 0.3027], ["O", "4b", "1/3", "2/3", 0.2429], ["O", "6c", 0.3053, 0, 0.1004], ["O", "6c", 0.3626, 0, 0.4402]], "relaxed_in": "r²SCAN", "starting_structure": "a measured one from the Crystallography Open Database"}, "notes_on_the_results": {"notes": ["Band gap by G₀W₀: 3.95 eV, indirect, from a point near k = (0.41, 0, 0) to Γ. The least direct gap is 4.22 eV, at Γ. Here k is in the reciprocal axes of the conventional cell.", "In r²SCAN, G₀W₀'s two edge states lie 2.60 eV apart. With bare exact exchange in place of r²SCAN's exchange and correlation they would lie 10.9 eV apart, so screening takes back 6.9 eV. The quasiparticles' weights Z are 0.76 at the top and 0.83 at the bottom.", "Convergence: 18 k-points, with the screening and the empty bands cut off at 100 eV, give an unconverged 3.56 eV. Extrapolating the mesh, from 4 and 18 points, changes that by 0.00 eV. Extrapolating the basis, by runs with harder PAW files and cutoffs of up to 260 eV on a coarser mesh, and by a remainder that is fitted to higher cutoffs in small cells, changes it by +0.38 eV. The numerical error is about ±0.08 eV, mostly from the basis."], "on_the_method": {"caveats": ["The numerical error is about ±0.08 eV, mostly from the basis."], "uncertainty_of_the_calculation": {"band gap": "0.08 eV"}}}, "run_times": {"this_calculation": ["G₀W₀@r²SCAN quasiparticle energies with their ground state, 2 runs (30 atoms, 4 k-points): 29 s (1,088 bands, 100 eV screening cutoff) and 59 s (1,185 bands, 105 eV screening cutoff) on 4 vCPUs (AMD EPYC).", "G₀W₀@r²SCAN quasiparticle energies with their ground state, 2 runs (30 atoms): 2.4 min (4 k-points, 2,189 bands, 165 eV screening cutoff) and 2.8 min (18 k-points, 1,088 bands, 100 eV screening cutoff) on 16 vCPUs (Intel Xeon).", "G₀W₀@r²SCAN quasiparticle energies with their ground state (30 atoms, 4 k-points, 4,183 bands, 260 eV screening cutoff): 1.9 min on 60 vCPUs (AMD EPYC).", "r²SCAN single point with band energies (30 atoms, 32 k-points, bands at 3 k-points): 17 s on 4 vCPUs (AMD EPYC).", "Together these used 3.4 vCPU-hours."]}}